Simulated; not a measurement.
{"material": "Ni2TiIn", "space_group": "Fm-3m (225)", "method": "Plane-wave PAW DFT in our DFT code, on a perfect, fully ordered crystal, which may really be disordered, or stable only at another pressure or temperature. The main method, r²SCAN, relaxed it at 0 K within its space group, and searched its primitive cell for a lower electronic or magnetic state. Its Fermi surface is in r²SCAN, PBEsol, LAK (the meta-GGA of Lebeda, Aschebrock and Kümmel), HSE06 and r²SCAN with spin–orbit coupling, all from that structure and any moments, with no further search. Spin–orbit coupling is left out unless it's named. The interpolated bands were cut into sheets at a row of energies, for a thermal mean at 295 K, and Chambers's formula was summed over the electrons' semiclassical orbits on them, without magnetic breakdown. Except in any section on phonons, the scattering isn't calculated. Every state is assumed to have either the same mean free path λ or the same relaxation time, whose size then cancels from the weak-field Hall coefficient.", "definitions": "The Hall tensor R is that of E = (R B) × J, and is negative for electrons. Its mean is a third of its trace. The Hall density is 1/|eR|, from that mean, and counts the carriers only for a single round pocket. ρλ is the resistivity times an equal path, and its mean is that of the mean conductivity. The Hall mobility is the size of the mean R over the mean resistivity, so in an anisotropic metal it mixes directions. It's left out where the anisotropy is extreme, or puts it above the mobility for every choice of axes. The ballistic conductance is per area of the named plane. x lies along a, y in the plane of a and b, and z at right angles to both.", "tests": "Our tests, as shares of a Hall tensor's largest component (or of 0.5e-10 m³/C, if that is more), for assumed scattering: in the main method, finer meshes and sheets moved about 4,000 metals' tensors at 0 K by a median 0.3%, about one in 100 by over 10%, and the worst by 56%. Our own sum over the triangles stands in for the orbits where the usual sheets failed, where ρλ differs over tenfold between directions, or where the tensors at 0 and 295 K lie very far apart. In PBEsol, VASP with BoltzTraP2 repeated 131 cells of up to 8 atoms within a median 2.5% for equal paths and 5% for equal times, though a tenth were over about 20% off, and the worst 73%. The finer settings moved the mean transverse magnetoresistance at 100 T nm by a median 0.3% of itself and up to 20%, where it's over 0.001%. HSE06's k-mesh is twice as coarse as the others', and neither it nor the phonons' meshes were tested.", "lab_check": "Our Hall coefficients missed their lab check, which was fixed beforehand for equal paths. In 15 nonmagnetic compounds at room temperature, two of them silicides and none an aluminide, the main method's differed from the measured ones by a median 59%, with one sign wrong, and 5 of 14 elements' signs were wrong too. For equal times the compounds' differed by 57%, with no sign wrong. With the phonons' own scattering they differed by 39%, with no sign wrong, in the 14 that gave a value. Most of the measurements are of films or were read off figures, and three doubtful ones were left out. Other studies of three of our worst misses, which we looked for only afterwards, differ from those used by up to tenfold and lie nearer to ours, so these figures may overstate our errors up to twofold.", "series": ["Crystals in Fm-3m with 1 In, 2 Ni and 1 X in the primitive cell: Hall coefficients", "Crystals in Fm-3m with 2 Ni, 1 Ti and 1 X in the primitive cell: Hall coefficients"], "doubts": ["Some of these results are doubtful; see the notes after them."], "with_the_phonons'_scattering": {"method": "The linearised Boltzmann equation was solved at 295 K, at each functional's own 0 K lattice and without spin–orbit coupling, with harmonic phonons and their couplings from density-functional perturbation theory. It leaves out thermal expansion, anharmonicity, defects and all other scattering. The mean free path is ρλ over the resistivity, averaged over three axes.", "no_result": {"r²SCAN": "Its harmonic phonons have imaginary modes, of up to 0.63i meV, beside which the scattering has no converged value.", "PBEsol": "Its harmonic phonons have imaginary modes, of up to 2i meV, beside which the scattering has no converged value.", "RPBE": "Its harmonic phonons have imaginary modes, of up to 0.67i meV, beside which the scattering has no converged value."}}, "Hall_coefficient_at_295_K_for_assumed_scattering_1e-10_m3_C": {"r²SCAN": {"equal_mean_free_paths": -0.021, "equal_relaxation_times": 0.419}, "PBEsol": {"equal_mean_free_paths": 0.048, "equal_relaxation_times": 0.356}, "LAK": {"equal_mean_free_paths": -0.038, "equal_relaxation_times": 0.547}, "HSE06": {"equal_mean_free_paths": 0.025, "equal_relaxation_times": 1.09}, "r²SCAN with spin–orbit coupling": {"equal_mean_free_paths": -0.023, "equal_relaxation_times": 0.412}}, "its_mean_for_equal_paths": {"sign": "It's within 0.05e-10 m³/C of zero in at least one method, so its sign is unsure.", "range_across_methods_1e-10_m3_C": 0.086}, "by_band_in_r²SCAN_for_equal_paths": {"about": "The bands near the Fermi level, upwards in energy, but for those with next to no part. Two that a screw axis sticks together on a face of the zone count as one.", "bands": [{"percent_of_the_conductivity": 11.5, "part_of_the_mean_Hall_coefficient_1e-10_m3_C": 1.42}, {"percent_of_the_conductivity": 75.3, "part_of_the_mean_Hall_coefficient_1e-10_m3_C": -0.399}, {"percent_of_the_conductivity": 13.2, "part_of_the_mean_Hall_coefficient_1e-10_m3_C": -1.04}]}, "magnetoresistance": {"about": "The rise of the resistivity in a field, in % and to no finer than 0.001, for equal paths. It depends only on the field times the path. A mean is over fields and currents along x, y and z. These values have no lab check.", "transverse_mean": {"r²SCAN": {"100 T nm": 1.3, "1000 T nm": 39.0}, "PBEsol": {"100 T nm": 1.4, "1000 T nm": 39.0}, "LAK": {"100 T nm": 1.3, "1000 T nm": 38.0}, "HSE06": {"100 T nm": 1.6, "1000 T nm": 38.0}, "r²SCAN with spin–orbit coupling": {"100 T nm": 1.3, "1000 T nm": 39.0}}, "longitudinal_mean": {"r²SCAN": {"100 T nm": 0.9, "1000 T nm": 14.0}, "PBEsol": {"100 T nm": 0.91, "1000 T nm": 14.0}, "LAK": {"100 T nm": 0.83, "1000 T nm": 13.0}, "HSE06": {"100 T nm": 1.0, "1000 T nm": 15.0}, "r²SCAN with spin–orbit coupling": {"100 T nm": 0.85, "1000 T nm": 14.0}}}, "Fermi_surface": {"r²SCAN": {"rho_lambda_1e-16_ohm_m2": 10.3, "mean_speed_1e5_m_s": 3.26, "ballistic_conductance_1e15_S_m2": {"(001)": 0.658, "(110)": 0.727, "(111)": 0.776}}, "PBEsol": {"rho_lambda_1e-16_ohm_m2": 10.4, "mean_speed_1e5_m_s": 3.02, "ballistic_conductance_1e15_S_m2": {"(001)": 0.651, "(110)": 0.72, "(111)": 0.767}}, "LAK": {"rho_lambda_1e-16_ohm_m2": 10.5, "mean_speed_1e5_m_s": 3.24, "ballistic_conductance_1e15_S_m2": {"(001)": 0.641, "(110)": 0.716, "(111)": 0.764}}, "HSE06": {"rho_lambda_1e-16_ohm_m2": 11.1, "mean_speed_1e5_m_s": 4.29, "ballistic_conductance_1e15_S_m2": {"(001)": 0.615, "(110)": 0.676, "(111)": 0.715}}, "r²SCAN with spin–orbit coupling": {"rho_lambda_1e-16_ohm_m2": 10.4, "mean_speed_1e5_m_s": 3.25, "ballistic_conductance_1e15_S_m2": {"(001)": 0.656, "(110)": 0.725, "(111)": 0.774}}}, "at_0_K": {"Hall_coefficient_1e-10_m3_C": {"r²SCAN": {"equal_mean_free_paths": -0.031, "equal_relaxation_times": 0.351}}, "largest_change_of_a_component_with_finer_meshes_and_sheets_in_r²SCAN": {"equal_mean_free_paths": {"1e-10_m3_C": 0.003, "percent_of_the_largest_component": 10.0}, "equal_relaxation_times": {"1e-10_m3_C": 0.005, "percent_of_the_largest_component": 1.5}}}, "copper_calculated_likewise": {"Hall_coefficient_at_295_K_1e-10_m3_C": {"with_the_phonons'_scattering": {"r²SCAN": -0.399, "PBEsol": -0.389, "RPBE": -0.477}, "equal_mean_free_paths": {"r²SCAN": -0.357, "PBEsol": -0.358, "LAK": -0.35, "HSE06": -0.375}, "equal_relaxation_times": {"r²SCAN": -0.452, "PBEsol": -0.453, "LAK": -0.444, "HSE06": -0.472}}, "transverse_magnetoresistance_at_100_T_nm_percent": {"r²SCAN": 0.027, "PBEsol": 0.027, "LAK": 0.027, "HSE06": 0.028}}, "structure_in_r²SCAN": {"conventional_cell": {"lengths_A": [6.067, 6.067, 6.067], "angles_deg": [90.0, 90.0, 90.0]}, "primitive_vectors_A": [[0.0, 3.0335, 3.0335], [3.0335, 0.0, 3.0335], [3.0335, 3.0335, 0.0]], "fractional_sites": [["Ni", 0.25, 0.25, 0.25], ["Ni", 0.75, 0.75, 0.75], ["Ti", 0.0, 0.0, 0.0], ["In", 0.5, 0.5, 0.5]]}, "notes_on_the_results": {"doubts": ["In HSE06 the program warned of a possible lower state, with a gap or unpaired spins, though true metals can get that warning too. None was searched for.", "Its lattice has imaginary harmonic phonons at 295 K in r²SCAN, PBEsol and RPBE, of up to 2i meV. Whether the real crystal keeps this structure wasn't calculated.", "The mean Hall coefficient's sign depends on the scattering: r²SCAN's for equal paths is the opposite of that for equal times, and so may be wrong.", "In r²SCAN its bands' parts of the mean Hall coefficient for equal paths nearly cancel, so unequal scattering could change even its sign."]}, "run_times": ["r²SCAN relaxation of the crystal, with a search for lower electronic states, in our DFT code (4 atoms): 25 s on 32 vCPUs (AMD EPYC).", "r²SCAN Fermi sheets at 295 K, with their orbits in a magnetic field, in our DFT code (4 atoms): 414 s on 16 vCPUs (AMD EPYC).", "r²SCAN Fermi sheets at 0 K, with their orbits in a magnetic field, in our DFT code, 2 runs (4 atoms): 35 to 64 s each on 16 vCPUs (Intel Xeon).", "PBEsol Fermi sheets at 295 K, with their orbits in a magnetic field, in our DFT code (4 atoms): 285 s on 16 vCPUs (Intel Xeon).", "LAK Fermi sheets at 295 K, with their orbits in a magnetic field, in our DFT code (4 atoms): 468 s on 16 vCPUs (Intel Xeon).", "HSE06 Fermi sheets at 295 K, with their orbits in a magnetic field, in our DFT code (4 atoms): 290 s on 16 vCPUs (Intel Xeon).", "r²SCAN with spin–orbit coupling Fermi sheets at 295 K, with their orbits in a magnetic field, in our DFT code (4 atoms): 202 s on 16 vCPUs (Intel Xeon).", "r²SCAN phonons and their Hall coefficient, in our DFT code (4 atoms): 1,160 s on 32 vCPUs (Intel Xeon).", "PBEsol relaxation of the crystal, with a search for lower electronic states, in our DFT code (4 atoms): 15 s on 32 vCPUs (AMD EPYC).", "PBEsol phonons and their Hall coefficient, in our DFT code (4 atoms): 1,556 s on 32 vCPUs (Intel Xeon).", "RPBE relaxation of the crystal, with a search for lower electronic states, in our DFT code (4 atoms): 16 s on 32 vCPUs (AMD EPYC).", "RPBE phonons and their Hall coefficient, in our DFT code (4 atoms): 584 s on 32 vCPUs (Intel Xeon)."]}